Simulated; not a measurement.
{"formula": "Hf3ZrO8", "space_group": "P1", "property": "band gap", "method": {"name": "HSE06, without phonons or spin–orbit coupling, but for the values that name the coupling", "program": "dft"}, "notes": ["HSE06's band edges were sought on its k-mesh, at points where the ground state's bands lie at or near their edges, and where its own levels pointed to a narrower gap. So a place that symmetry doesn't fix is usually taken from those bands, and is only rough.", "The change that spin–orbit coupling makes to the gap is from HSE06 made self-consistent with it.", "Coordinates of k are in the reciprocal axes of the conventional cell."], "structure": {"cell": {"a": 5.041, "b": 5.069, "c": 5.256, "alpha": 90.09, "beta": 90.01, "gamma": 90.15}, "sites": [["Hf", "1a", 0, 0, 0], ["Hf", "1a", 0, 0.5007, 0.4353], ["Hf", "1a", 0.5346, 0.5004, 0.9356], ["Zr", "1a", 0.5329, 0.0008, 0.4989], ["O", "1a", 0.1954, 0.1417, 0.3358], ["O", "1a", 0.2008, 0.6429, 0.1035], ["O", "1a", 0.3369, 0.1406, 0.8374], ["O", "1a", 0.3373, 0.6371, 0.6027], ["O", "1a", 0.7301, 0.2514, 0.1981], ["O", "1a", 0.7312, 0.7498, 0.2353], ["O", "1a", 0.8069, 0.2504, 0.7001], ["O", "1a", 0.8076, 0.7491, 0.7367]], "relaxed_in": "r²SCAN", "starting_structure": "an ordered model of a disordered alloy, made by putting other elements into a structure from the Materials Project or the Crystallography Open Database and relaxing it with the learned potential PET-OMat"}, "values": {"band_gap_eV": 5.78, "gap_type": "indirect", "valence_top_at": "Γ", "conduction_bottom_at": "near k = (0.49, −0.36, 0.26)", "least_direct_gap_eV": 6.05, "least_direct_gap_at": "near k = (0.49, 0.01, −0.06)", "band_gap_with_spin_orbit_eV": 5.76, "least_direct_gap_with_spin_orbit_eV": 6.04}, "ground_state": {"method": "r²SCAN", "program": "dft", "energy_above_hull_meV_per_atom": 20, "band_gap_eV": 4.65, "band_gap_with_spin_orbit_eV": 4.62, "magnetic_order": "none"}, "notes_on_the_results": {"on_the_method": {"known_error": "In our tests on crystals other than halides to which it gave 4 to 6 eV, HSE06 missed 14 measured band gaps by 0.4 eV on average, nearly always too narrow, and 28 edges of absorption by as much, either way."}}, "run_times": {"this_property": ["HSE06 single point with band energies, 2 runs (12 atoms, 36 k-points): 25 s (bands at 7 k-points) and 46 s (bands at 2 k-points) on 16 vCPUs.", "HSE06+SOC single point with band energies (12 atoms, 36 k-points, bands at 2 k-points): 3.9 min on 16 vCPUs (Intel Xeon).", "Together these used 81 vCPU-minutes."]}}